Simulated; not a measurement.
{"formula": "Sc2CCl2", "space_group": "P-3m1", "property": "one free layer's structure and bands, and the energy to peel it off the crystal", "method": {"name": "r²SCAN+rVV10, with HSE06 for the gap that is marked so", "program": "dft", "known_error": "In our tests its exfoliation energies lay within the wide scatter of measurements for three crystals and 35% under the one measurement for a fourth, the gaps of 11 monolayers were on average a fifth narrower than tunnelling spectra give on a substrate (which itself narrows them), and the ionisation energies of three dichalcogenides were within 0.15 eV of the usual values on a substrate, so that with the narrow gaps their affinities came out 0.4 to 0.6 eV too large, while wide-gap BN's ionisation energy was 1.5 eV too small. Those tests were all without HSE06."}, "notes": ["The layer's values leave out spin–orbit coupling.", "The shortest contact between the crystal's layers is Cl–Cl.", "The layer was relaxed with about 14 Å of vacuum between its images, keeping its symmetry, and wasn't tested for distortions or unstable vibrations. Its cell is converged to about 0.3% by its stress, with any steps made between relaxations in fixed cells.", "The space group and the ground state are the bulk crystal's, as are the sizes of the errors in the later notes, though their warnings about the method hold for the layer too."], "caution": "Some of these results are doubtful; see the notes after them.", "structure": {"free_layer": {"layer_group_in_its_standard_setting": "p-3m1", "cell": {"a": 3.427, "b": 3.427, "gamma": 120.0}, "columns": ["element", "x", "y", "height_Å"], "atoms": [["Sc", 0.3333, 0.6667, -1.228], ["Sc", 0.6667, 0.3333, 1.228], ["C", 0.0, 0.0, 0.0], ["Cl", 0.6667, 0.3333, -2.891], ["Cl", 0.3333, 0.6667, 2.891]], "relaxed_in": "r²SCAN+rVV10"}, "bulk_crystal": {"cell": {"a": 3.427, "c": 8.864}, "sites": [["Sc", "2d", "1/3", "2/3", 0.1385], ["C", "1a", 0, 0, 0], ["Cl", "2d", "1/3", "2/3", 0.6741]], "relaxed_in": "r²SCAN+rVV10", "starting_structure": "a calculated one from the Materials Project"}}, "values": {"exfoliation_energy_meV_per_Å2": 15.5, "exfoliation_energy_meV_per_atom": 32, "layer_band_gap_eV": 1.15, "layer_gap_is_direct": false, "layer_least_direct_gap_eV": 1.45, "layer_valence_top_at": "Γ", "layer_conduction_bottom_at": "M", "layer_band_gap_hse06_eV": 1.7, "layer_ionisation_energy_eV": 6.15, "layer_electron_affinity_eV": 5.0, "layer_magnetic_order": "none", "layer_thickness_between_outermost_nuclei_Å": 5.78, "layer_strain_when_freed_percent": 0.0, "layer_spacing_in_the_crystal_Å": 8.86, "shortest_contact_between_layers_Å": 3.67}, "ground_state": {"method": "r²SCAN+rVV10", "program": "dft", "energy_above_hull_meV_per_atom": 0, "magnetic_order": "none"}, "notes_on_the_results": {"notes": ["Where the edges lie is less sure than the gap, since other valleys may come close.", "In HSE06, by the DFT code, at the same positions and without spin–orbit coupling, the layer's gap is 1.70 eV, indirect by 0.36 eV. The crystal's gap in HSE06 is 1.63 eV.", "The remaining notes are on the crystal's structure and ground state.", "At its size, the gap in r²SCAN+rVV10 is typically 20 to 40% too narrow, by our tests, and can be under half the real one."]}, "run_times": {"this_property": ["r²SCAN+rVV10 single point, 5 runs (5 atoms): from 3 s (49 k-points, cell with vacuum) to 7 s (147 k-points) on 4 vCPUs, summing to 24 s.", "r²SCAN+rVV10 relaxation in a fixed cell (5 atoms, 49 k-points, cell with vacuum, 3 steps): 6 s on 4 vCPUs (Intel Xeon 6975P-C).", "r²SCAN+rVV10 single point (5 atoms, 49 k-points, cell with vacuum): 4 s on 4 vCPUs (Intel Xeon).", "r²SCAN+rVV10 single point with band energies, 2 runs (5 atoms, 49 k-points, cell with vacuum): 7 s (bands at 16 k-points) and 8 s (bands at 39 k-points) on 4 vCPUs (Intel Xeon).", "HSE06 single point with band energies, 2 runs (5 atoms, bands at 1 k-point): 10 s (144 k-points) and 12 s (192 k-points) on 16 vCPUs.", "Together these used 9.1 vCPU-minutes."]}}